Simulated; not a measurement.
{"formula": "TeS2", "space_group": "Pbcn", "property": "band gap under pressure", "method": {"name": "r²SCAN+rVV10, from cells of slightly less and more volume with the shape and atoms relaxed, at 0 K", "program": "dft", "known_error": "In our tests of r²SCAN on nine mostly stiff crystals without moments, the gap's dE/d ln V was on average 1.0 eV from the measured one and its dE/dP 7 meV per GPa, though a soft crystal's error per GPa can be many times that."}, "notes": ["Its molecules, chains or layers are only weakly bound to one another, so the modulus, and any slope per GPa, is rough.", "The slopes leave out spin–orbit coupling, which can change them.", "The remaining notes are on the crystal's structure and ground state.", "The gap in r²SCAN+rVV10 is typically 20 to 30% too narrow, by our tests."], "caution": "Some of these results are doubtful; see the notes after them.", "values": {"gap_slope_with_pressure_meV_per_GPa": -186, "gap_slope_with_log_volume_eV": 3.05, "least_direct_gap_slope_with_log_volume_eV": 3.05, "hydrostatic_bulk_modulus_GPa": 16.4}, "structure": {"cell": {"a": 6.554, "b": 7.991, "c": 6.546}, "sites": [["Te", "4c", 0, 0.1032, 0.25], ["S", "8d", 0.237, 0.0727, 0.5762]], "relaxed_in": "r²SCAN+rVV10", "starting_structure": "a calculated one from the Open Quantum Materials Database"}, "ground_state": {"method": "r²SCAN+rVV10", "program": "dft", "energy_above_hull_meV_per_atom": 83, "band_gap_eV": 1.54, "band_gap_with_spin_orbit_eV": 1.49, "magnetic_order": "none"}, "notes_on_the_results": {"notes": ["With 2% less and more volume (steps of 0.02 in ln V), and the shape and atoms relaxed, the pressure changes by +0.36 and −0.30 GPa, which is a bulk modulus of 16.4 GPa. Each 1% of volume changes a by 0.51%, b by 0.41% and c by 0.07%.", "The r²SCAN+rVV10 gap changes by −64 meV when squeezed and by +58 meV when stretched, so dE/d ln V is 3.05 eV and dE/dP is −185.8 meV per GPa.", "The gap stays direct, so the least direct gap has nearly the same slope.", "In this method a strain lowers the structure's energy, so it is mechanically unstable, and these results are for it with its symmetry kept.", "The remaining notes are on the crystal's structure and ground state.", "Another structure of this formula, one built by analogy with a form of TeSe₂, in space group C2, lies 30 meV per atom below the crystal."]}, "run_times": {"this_property": ["r²SCAN+rVV10 relaxation in a fixed cell, 8 runs (12 atoms, 120 k-points): from 9 s (5 steps) to 18 s (6 steps) on 16 vCPUs (AMD EPYC), summing to 1.9 min.", "r²SCAN+rVV10 single point with band energies, 3 runs (12 atoms, 36 k-points, bands at 47 k-points): 5 to 10 s each on 16 vCPUs (AMD EPYC), summing to 22 s.", "Together these used 36 vCPU-minutes."]}}